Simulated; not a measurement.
{"formula": "Rb2ZnF6", "space_group": "Fm-3m", "property": "effective masses", "method": {"name": "r²SCAN without spin–orbit coupling or phonons, as the bare bands' conductivity masses, averaged over each edge's carriers at 300 K", "program": "The DFT code and BoltzTraP2 26.3.1"}, "notes": ["The distance to the next band is the least at one k-point, among the states within 0.1 eV of the edge.", "The masses are averaged over magnetic domains.", "The moments are held in their order, which a real crystal may have lost at 300 K. Another order, even of nearly the same energy, can halve or double a heavy mass.", "The remaining notes are on the crystal's structure and ground state.", "r²SCAN can choose the wrong magnetic order, or give one to a crystal that really has none."], "caution": "Some of these results are doubtful; see the notes after them.", "structure": {"cell": {"a": 8.472}, "sites": [["Rb", "8c", 0.25, 0.25, 0.25], ["Zn", "4a", 0, 0, 0], ["F", "24e", 0.221, 0, 0]], "relaxed_in": "r²SCAN", "starting_structure": "a calculated one from the Alexandria database"}, "values": {"electron_mass_mₑ": 4.8, "electron_density_of_states_mass_mₑ": 5.2, "effective_density_of_conduction_states_at_300_K_per_cm3": 3e+20, "distance_to_the_next_conduction_band_of_its_spin_eV": 0.08, "hole_mass_mₑ": 14, "hole_density_of_states_mass_mₑ": 12, "effective_density_of_valence_states_at_300_K_per_cm3": 1e+21, "distance_to_the_next_valence_band_of_its_spin_eV": 0.0}, "ground_state": {"method": "r²SCAN", "program": "dft", "energy_above_hull_meV_per_atom": 10, "magnetic_order": "antiferromagnetic"}, "notes_on_the_results": {"notes": ["The gap of these bands, 0.96 eV, is well under HSE06's, 2.08, so their edges may be other states than the real ones, or have other shapes.", "The magnetic cell is twice as large as the crystal's primitive cell. That folds the bands, so the next band can be the same one, brought from another wavevector.", "The remaining notes are on the crystal's structure and ground state.", "At its size, the gap in r²SCAN is typically 20 to 40% too narrow, by our tests, and can be under half the real one."], "on_the_method": {"known_error": "We have no test on magnets or on bands as narrow as its electrons' and holes', whose masses depend strongly on the functional, and whose real carriers often hop as small polarons."}}, "run_times": {"this_property": ["r²SCAN single point with band energies, 5 runs (18 atoms, 216 k-points, spin-polarised): from 5 s (bands at 1 k-point) to 58 s (bands at 320 k-points) on 16 vCPUs, summing to 2.4 min.", "BoltzTraP2, band interpolation and Boltzmann transport (18 atoms, 26 bands, 184 irreducible k-points): 8 s on 4 vCPUs (Intel Xeon).", "Together these used 39 vCPU-minutes."]}}